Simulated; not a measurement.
{"formula": "Sr2Rh2Sn", "space_group": "Fdd2", "property": "optical response and colour of a metal", "method": {"name": "r²SCAN", "program": "dft", "known_error": "In our tests on 21 metals, its reflectance near 633 nm missed the measured one by 4 percentage points in the median, but by 19 to 28 in copper, TiN and AuAl₂, and in an earlier test by 38 in VN."}, "notes": ["The spectrum is that of independent particles, without local fields or spin–orbit coupling. The free electrons' damping isn't calculated, but taken as 0.1 eV. The transitions between bands are smeared by 0.1 eV, and their lifetimes, which would smooth peaks and dips, are left out.", "A reflectance is a flat surface's at normal incidence, and the colour is that of its mirror reflection in daylight. They and ε are means over polarisations. The film is free-standing and has that mean ε, and the sunlight is AM1.5G. The sphere is far smaller than the wavelength, and a value for a range is a mean over photon energy.", "The lowest plasmon is taken as the first energy at which ε₁ rises through zero with an ε₂ under 2, or under 5 if that zero is sharp. The strongest peak of energy loss can lie far higher. Over 8 eV ε₁ often grazes zero, so the plasmon can be many eV wide, and another zero could have counted. Its energy hasn't been tested against measurement."], "structure": {"cell": {"a": 10.614, "b": 15.848, "c": 5.955}, "sites": [["Sr", "16b", 0.0781, 0.201, 0], ["Rh", "16b", 0.0855, 0.1284, 0.4981], ["Sn", "8a", 0, 0, 0.2676]], "relaxed_in": "r²SCAN", "starting_structure": "a calculated one, made by putting other elements into a structure from the Materials Project or the Crystallography Open Database and relaxing it with the learned potential PET-OMat"}, "values": {"unscreened_plasma_energy_of_free_electrons_eV": 2.35, "least_unscreened_plasma_energy_over_polarisations_eV": 1.67, "polarisation_of_plasmon_and_onset": "along b", "lowest_plasmon_eV": 10.48, "interband_onset_eV": null, "reflectance_percent": {"450 nm": 47, "550 nm": 49, "633 nm": 51, "650 nm": 51}, "permittivity_at_633_nm": {"ε1": -0.5, "ε2": 15}, "interband_ε2": {"0.5 eV": 47, "0.75 eV": 37, "1 eV": 22, "1.25 eV": 20, "1.5 eV": 23, "2 eV": 15, "3 eV": 9.5, "5 eV": 4.5}, "plasmonic_quality_−ε1/ε2_at_633_nm": 0.03, "colour_CIELAB": {"L*": 75, "a*": 1, "b*": 2, "C*": 2}, "sunlight_absorbed_by_an_opaque_piece_percent": 48, "daylight_through_a_10_nm_film_percent": 33, "width_of_hyperbolic_range_eV": 0.0, "absorption_of_a_small_sphere_in_water_um2_per_um3": {"400 to 700 nm": 20, "700 to 1350 nm": 6.2}, "mean_interband_ε2_from_800_to_2500_nm": 28}, "ground_state": {"method": "r²SCAN", "program": "dft", "energy_above_hull_meV_per_atom": 39, "magnetic_order": "none"}, "notes_on_the_results": {"notes": ["The free electrons' plasma energy is 2.35 eV (2.2 along a, 3.0 along b and 1.7 along c). The plasmon is given for light polarised along b, where the crystal conducts best. That polarisation's ε₁ first rises through zero at 1.12 eV, but with an ε₂ of 27 that is too damped to count as a plasmon. The lowest zero that is sharp, or has little loss, is the plasmon at 10.48 eV.", "For light polarised along b, the ε₂ of the transitions between bands is already over 1 at 0.3 eV, the lowest energy that is looked at, so no onset is given. A clear window, in which it stays under 1 just above the plasmon, is looked for only where the plasmon lies under 5 eV.", "At 633 nm, by axis, ε is 1.2 + 15i along a, −6.4 + 15i along b and 3.6 + 14i along c. Depending on the polarisation, it reflects 48% along a, 59% along b and 45% along c, a contrast of 14 points.", "The absorption of a small sphere of it in water has no strong, clear peak between 0.5 and 5 eV, but rises to 84 μm² per μm³ by 5 eV. The sphere's plasmon needs ε₁ near −3.5 and a small ε₂.", "From 1.29 eV to 3.68 eV, ε₁ is negative for one polarisation and positive for another, and that is the widest of several such stretches. But to count as hyperbolic it has to be larger in size than ε₂ in both, and no such range is 0.05 eV wide. Within that stretch it comes nearest at 2.52 eV, where ε is −1.5 + 11i along a, −5.3 + 11i along b and 3.9 + 11i along c.", "The remaining notes are on the crystal's structure and ground state.", "The crystal lies 39 meV per atom above another structure of this formula, one from OQMD in space group C2/c."]}, "run_times": {"this_property": ["r²SCAN single point with independent-particle optics (10 atoms, 240 k-points, 120-point k-mesh for the optics, 180 bands, k·p interpolation between the k-points): 2.1 min on 4 vCPUs (AMD EPYC)."]}}